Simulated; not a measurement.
{"formula": "Mn3(PO4)2", "space_group": "P2_1/c", "property": "electric field gradients and quadrupole couplings", "method": {"name": "r²SCAN+U (U = 1.7 eV on Mn)", "program": "dft", "known_error": "In our tests on 74 crystals, none a known magnet or with a U, 83 quadrupole couplings lay typically 10% from the measured ones, but small ones can be far off, and in four salts with nearly degenerate d orbitals Fe's Mössbauer splittings were mostly 1.6 to 3 times too large."}, "notes": ["The gradients are for atoms at rest. Vzz is the tensor's principal value of largest size. A coupling is the size of eQVzz/h, for the isotope's tabulated quadrupole moment Q (Stone, IAEA, INDC(NDS)-0833, 2021). A site's number counts its element's sites in the structure's order.", "The gradients are those of the magnetic state, whose order, uneven filling of the orbitals or slight distortion can give a site a gradient or an asymmetry that the structure's symmetry forbids. Where it makes a site's atoms differ, the largest is given. An NQR line leaves out the hyperfine field of that order, which would split it.", "The remaining notes are on the crystal's structure and ground state.", "In our tests on oxides of divalent Mn or Ni, the gap in r²SCAN with a U was mostly too narrow, by up to 1.8 eV.", "r²SCAN+U can choose the wrong magnetic order, or give one to a crystal that really has none."], "caution": "The crystal's structure or ground state is in some doubt; see the notes after the results.", "structure": {"cell": {"a": 5.254, "b": 6.685, "c": 9.979, "beta": 116.33}, "sites": [["Mn", "2a", 0, 0, 0], ["Mn", "4e", 0.2848, 0.1574, 0.3732], ["P", "4e", 0.3438, 0.6665, 0.3067], ["O", "4e", 0.1319, 0.7089, 0.1434], ["O", "4e", 0.2371, 0.0151, 0.8626], ["O", "4e", 0.3573, 0.1281, 0.1829], ["O", "4e", 0.3679, 0.6562, 0.9108]], "relaxed_in": "r²SCAN+U (U = 1.7 eV on Mn)", "starting_structure": "a measured one from the Crystallography Open Database"}, "values": {"sites": {"Mn1": {"Vzz_1e21_V_per_m2": 5.76, "asymmetry": 0.55, "Vzz_axis": "at 82° to its shortest bond (to O)", "isotope": "55Mn", "quadrupole_coupling_size_MHz": 46.0, "highest_NQR_line_MHz": 13.1}, "Mn2": {"Vzz_1e21_V_per_m2": -2.91, "asymmetry": 0.76, "Vzz_axis": "at 75° to its shortest bond (to O)", "isotope": "55Mn", "quadrupole_coupling_size_MHz": 23.2, "highest_NQR_line_MHz": 6.39}, "P": {"Vzz_1e21_V_per_m2": 0.67, "asymmetry": 0.77}, "O1": {"Vzz_1e21_V_per_m2": 8.68, "asymmetry": 0.48, "isotope": "17O", "quadrupole_coupling_size_MHz": 5.37, "highest_NQR_line_MHz": 1.55}, "O2": {"Vzz_1e21_V_per_m2": 8.83, "asymmetry": 0.52, "isotope": "17O", "quadrupole_coupling_size_MHz": 5.47, "highest_NQR_line_MHz": 1.56}, "O3": {"Vzz_1e21_V_per_m2": 8.9, "asymmetry": 0.6, "isotope": "17O", "quadrupole_coupling_size_MHz": 5.51, "highest_NQR_line_MHz": 1.56}, "O4": {"Vzz_1e21_V_per_m2": 8.53, "asymmetry": 0.56, "isotope": "17O", "quadrupole_coupling_size_MHz": 5.28, "highest_NQR_line_MHz": 1.5}}}, "ground_state": {"method": "r²SCAN+U", "program": "dft", "energy_above_hull_meV_per_atom": 0, "magnetic_order": "ferrimagnetic", "kind_of_order_is_decided_in_this_method": false}, "notes_on_the_results": {"notes": ["By Löwdin's projections, Mn1's d orbitals hold 5.19 electrons, and dxy + dx²−y² − (dxz + dyz)/2 − dz² is +0.04, with z along the axis of Vzz; Mn2's d orbitals hold 5.20 electrons, and dxy + dx²−y² − (dxz + dyz)/2 − dz² is −0.02, with z along the axis of Vzz. These counts move charge from anions to cations, so they compare only between sites with like neighbours, and to about 0.03 electron. A positive imbalance makes Vzz more positive, but uneven p orbitals, which aren't counted, often outweigh it.", "The remaining notes are on the crystal's structure and ground state.", "The magnetic order is undecided, since the lowest states are too close to rank with confidence.", "The gap depends on the order: in r²SCAN+U and on the same k-points, another state, with opposed spins and no net moment, has a gap that is 0.24 eV wider."]}, "run_times": {"this_property": ["r²SCAN+U single point with electric field gradients (26 atoms, 144 k-points, spin-polarised): 41 s on 16 vCPUs (AMD EPYC).", "r²SCAN+U single point (26 atoms, 144 k-points, spin-polarised): 52 s on 16 vCPUs (AMD EPYC).", "Together these used 25 vCPU-minutes."]}}